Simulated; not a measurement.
{"formula": "V3S5", "space_group": "P-1", "property": "orbital make-up of the electronic states", "method": {"name": "r²SCAN, with Löwdin's projections of the states", "program": "our DFT code", "known_error": "In our tests on 61 crystals, our DFT code and VASP agreed within 0.05 eV on a centre and 1 point on a share nine times in ten, but another choice of orbitals often changes a share by 10 to 60% of itself, and typically moves a centre by 0.1 eV, or by 0.3 for an early metal's d and 0.7 for a metal's p."}, "notes": ["Our DFT code projects the states on free atoms' orbitals, made orthogonal by Löwdin's method, and our own script averages over energy, so counts and shares are approximate.", "A shell's centre is the mean energy of the middle 80% of its filled states, over all its element's atoms, and its marks are the means around their 10% and 90% points. Its count includes its share of the bonds, so a formally empty shell has one too.", "Energies are from the Fermi level, and states are counted down to −17 eV. A shell may have gaps between its marks, so its centre is a mean and needn't be a level. Weight in a distant band can pull a mark far out, and the centre too.", "Densities of states are of both spins, and are converged to about 5%, except beside narrow peaks and in dips. Those at the Fermi level are averaged over about 0.1 eV, so beside a steep edge they take in its tail.", "The rest of the states lies in shells that aren't named, such as most elements' outer s, or in no orbital, as between the atoms. Most metals' empty p shells aren't projected on, so their neighbours' counts and shares take in part of that weight.", "The remaining notes are on the crystal's structure and ground state.", "Without a U, r²SCAN can turn an insulating sulfide or selenide with moments into a metal, as r²SCAN did GaV₄S₈ in our tests, though most such metals had no gap in HSE06 either.", "r²SCAN can give a metal moments that are too large, or that the real one lacks, and can choose the wrong order.", "r²SCAN's large moments on V made several metals' volumes over 5% too large in our tests."], "caution": "The crystal's structure or ground state is in some doubt; see the notes after the results.", "values": {"filled_shells": {"V 3d": {"electrons_per_atom": 3.7, "centre_eV": -2.5, "lower_mark_eV": -6.3, "upper_mark_eV": -0.5}, "S 3p": {"electrons_per_atom": 4.6, "centre_eV": -3.58, "lower_mark_eV": -5.5, "upper_mark_eV": -1.6}}, "states_at_the_fermi_level_per_eV_per_atom": 0.35, "mean_states_per_eV_per_atom_in_ranges_from_the_fermi_level": {"−1.5 to 0 eV": 0.51, "−0.3 to 0 eV": 0.33, "0 to 0.3 eV": 0.4, "0 to 1.5 eV": 0.54}, "shares_at_the_fermi_level_percent": {"V 3d": 75, "S 3p": 23, "the rest": 2}, "states_at_the_fermi_level_per_eV_per_atom_of_its_element": {"V 3d": 0.69, "S 3p": 0.13}}, "structure": {"cell": {"a": 5.937, "b": 6.614, "c": 8.14, "alpha": 105.81, "beta": 111.58, "gamma": 91.55}, "sites": [["V", "1a", 0, 0, 0], ["V", "1e", 0.5, 0.5, 0], ["V", "2i", 0.1045, 0.7019, 0.2282], ["V", "2i", 0.3302, 0.0933, 0.5947], ["S", "2i", 0.0172, 0.9589, 0.6948], ["S", "2i", 0.1989, 0.4343, 0.6979], ["S", "2i", 0.2065, 0.3569, 0.0929], ["S", "2i", 0.3716, 0.8426, 0.1007], ["S", "2i", 0.4192, 0.746, 0.5118]], "relaxed_in": "r²SCAN", "starting_structure": "a calculated one from the Materials Project"}, "ground_state": {"method": "r²SCAN", "program": "our DFT code", "energy_above_hull_meV_per_atom": 25, "magnetic_order": "ferromagnetic", "kind_of_order_is_decided_in_this_method": false}, "notes_on_the_results": {"notes": ["Within 1.5 eV of the Fermi level the density of states, per eV and atom and averaged over about 0.1 eV, is highest (0.89) at +0.50 eV. It stays above half of that from +0.23 to +1.18 eV. Within 1.5 eV of the Fermi level it is lowest (0.32) at +1.30 eV.", "The remaining notes are on the crystal's structure and ground state.", "Learned potentials relaxed some other structures of this formula and put them higher, and DFT didn't calculate them, so one may still be lower.", "The magnetic order is undecided, since the lowest states are too close to rank with confidence."]}, "run_times": {"this_property": ["Our DFT code, r²SCAN single point with density of states (16 atoms, 210 k-points, 1,188-point k-mesh for the density of states, spin-polarised): 2.7 min on 16 vCPUs (AMD EPYC)."]}}